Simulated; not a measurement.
{"formula": "RaMgPH", "space_group": "P3m1", "property": "refractive index and optical absorption", "method": {"name": "r²SCAN by independent particles, moved to HSE06's gap, without excitons, local fields, phonons or spin–orbit coupling", "program": "dft", "known_error": "In our tests on 54 crystals with direct gaps over 1.2 eV, it missed the refractive index measured below the gap by 3% on average, while Abbe numbers were about a quarter too high, and absorption near the edge was often only half the measured."}, "notes": ["The onsets share the error of HSE06's gap. In our tests on 150 semiconductors to which it gave 1 to 4 eV, HSE06 missed the measured gap by 0.3 eV on average, and was up to about 1 eV too narrow in ionic ones.", "Coordinates of k are in the reciprocal axes of the conventional cell.", "The remaining notes are on the crystal's structure and ground state.", "Nearly all the compounds of Ra from which the hull is built are copies of like elements' compounds, so a missing competing phase is likelier than usual.", "The gap in r²SCAN is typically 20 to 30% too narrow, by our tests."], "caution": "Some of these results are doubtful; see the notes after them.", "structure": {"cell": {"a": 4.468, "c": 5.3}, "sites": [["Ra", "1a", 0, 0, 0], ["Mg", "1b", "1/3", "2/3", 0.471], ["P", "1c", "2/3", "1/3", 0.5482], ["H", "1b", "1/3", "2/3", 0.112]], "relaxed_in": "r²SCAN", "starting_structure": "a guess, made by putting other elements into another crystal's structure, with its cell estimated from like compounds, by learned potentials and a fit to DFT's volumes"}, "values": {"refractive_index_at_long_wavelengths": 2.55, "electronic_permittivity": 6.52, "refractive_index_at_589_nm": 2.81, "refractive_index_at_589_nm_by_polarisation": {"across c": 2.84, "along c": 2.76}, "birefringence_at_long_wavelengths": 0.057, "birefringence_at_589_nm": 0.077, "abbe_number": 7.1, "onset_of_direct_absorption_at_1_per_μm_eV": 3.01, "onset_above_band_gap_eV": 0.34, "onset_of_direct_absorption_at_10_per_μm_eV": 3.16, "direct_absorption_at_589_nm_per_μm": 0, "efficiency_of_an_ideal_solar_cell_0.5_μm_thick_by_direct_absorption_percent": 3.9}, "ground_state": {"method": "r²SCAN", "program": "dft", "energy_above_hull_meV_per_atom": 0, "magnetic_order": "none"}, "notes_on_the_results": {"notes": ["Every transition is moved up by 0.33 eV, which makes the least direct gap 3.01 eV, as in HSE06. The band gap in HSE06 is 2.66 eV, and without phonons nothing is absorbed between the two.", "The transition across r²SCAN's least direct gap, at a point near k = (0.42, 0, 0.21), is allowed: its Kane energy 2|p|²/m is 1.33 eV, as a mean over polarisations (0.99 across c and 2.0 along c).", "The polarisations' onsets lie close together: their spread, from where one reaches 1 per μm to where all do, is 0.01 eV.", "Up to 10 eV, the mean ε₂, smoothed by 0.1 eV, has peaks of 12 at 3.9 eV and 12 at 4.5 eV.", "Sunlight (AM1.5G) offers 4.4 mA/cm² above the band gap of 2.66 eV, of which a film 500 nm thick on a mirror, with no reflection at its front, absorbs 1.8 by direct transitions. With only the radiative loss of a perfect absorber with that gap, a film's efficiency would be 3.9%. With so indirect a gap a real film also absorbs with a phonon's help, as silicon does, and could be far more efficient.", "Spin–orbit coupling, which is left out, narrows the least direct gap by 0.09 eV, and may move the onsets by as much."]}, "run_times": {"this_property": ["HSE06 single point with band energies (4 atoms, 5×5×5 k-mesh, bands at 8 k-points): 10 s on 16 vCPUs (AMD EPYC).", "r²SCAN single point with independent-particle optics, 2 runs (4 atoms, 243 k-points): 8 s (1 k-point for the optics, 14 empty bands) and 33 s (23 empty bands, k·p interpolation between the k-points) on 4 vCPUs (Intel Xeon).", "Together these used 5.4 vCPU-minutes."]}}